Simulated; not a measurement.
{"formula": "MgMoPd6", "space_group": "P4/mmm", "property": "orbital make-up of the electronic states", "method": {"name": "r²SCAN, with Löwdin's projections of the states", "program": "our DFT code", "known_error": "In our tests on 61 crystals, our DFT code and VASP agreed within 0.05 eV on a centre and 1 point on a share nine times in ten, but another choice of orbitals often changes a share by 10 to 60% of itself, and typically moves a centre by 0.1 eV, or by 0.3 for an early metal's d and 0.7 for a metal's p."}, "notes": ["Our DFT code projects the states on free atoms' orbitals, made orthogonal by Löwdin's method, and our own script averages over energy, so counts and shares are approximate.", "A shell's centre is the mean energy of the middle 80% of its filled states, over all its element's atoms, and its marks are the means around their 10% and 90% points. Its count includes its share of the bonds, so a formally empty shell has one too.", "Energies are from the Fermi level, and states are counted down to −12 eV, or −17 for Mo 4d. A shell may have gaps between its marks, so its centre is a mean and needn't be a level. Weight in a distant band can pull a mark far out, and the centre too.", "Densities of states are of both spins, and are converged to about 5%, except beside narrow peaks and in dips. Those at the Fermi level are averaged over about 0.1 eV, so beside a steep edge they take in its tail.", "The rest of the states lies in shells that aren't named, such as most elements' outer s, or in no orbital, as between the atoms. Most metals' empty p shells aren't projected on, so their neighbours' counts and shares take in part of that weight."], "caution": "The crystal's structure or ground state is in some doubt; see the notes after the results.", "values": {"filled_shells": {"Mo 4d": {"electrons_per_atom": 5.0, "centre_eV": -3.16, "lower_mark_eV": -5.5, "upper_mark_eV": -0.5}, "Pd 4d": {"electrons_per_atom": 9.3, "centre_eV": -3.12, "lower_mark_eV": -5.1, "upper_mark_eV": -1.1}}, "states_at_the_fermi_level_per_eV_per_atom": 0.34, "mean_states_per_eV_per_atom_in_ranges_from_the_fermi_level": {"−1.5 to 0 eV": 0.89, "−0.3 to 0 eV": 0.4, "0 to 0.3 eV": 0.42, "0 to 1.5 eV": 0.68}, "shares_at_the_fermi_level_percent": {"Mo 4d": 51, "Pd 4d": 34, "the rest": 15}, "states_at_the_fermi_level_per_eV_per_atom_of_its_element": {"Mo 4d": 1.39, "Pd 4d": 0.15}}, "structure": {"cell": {"a": 3.909, "c": 7.854}, "sites": [["Mg", "1a", 0, 0, 0], ["Mo", "1b", 0, 0, 0.5], ["Pd", "1c", 0.5, 0.5, 0], ["Pd", "1d", 0.5, 0.5, 0.5], ["Pd", "4i", 0, 0.5, 0.2587]], "relaxed_in": "r²SCAN", "starting_structure": "a calculated one from the Alexandria database"}, "ground_state": {"method": "r²SCAN", "program": "our DFT code", "energy_above_hull_meV_per_atom": 5, "magnetic_order": "antiferromagnetic", "kind_of_order_is_decided_in_this_method": false}, "notes_on_the_results": {"notes": ["Within 1.5 eV of the Fermi level the density of states, per eV and atom and averaged over about 0.1 eV, is highest (1.29) at the lower end of that range. Within 1.5 eV of the Fermi level it is lowest (0.33) at −0.05 eV.", "The remaining notes are on the crystal's structure and ground state.", "The crystal lies 5 meV per atom above another structure of this formula, one built by analogy with a form of MgPd₆Sb, in space group P4/mmm too but with its atoms arranged differently.", "The magnetic order is undecided, since the lowest states are too close to rank with confidence. DFT often gives a metal weak moments that the real one lacks, so this one's may not be real."]}, "run_times": {"this_property": ["Our DFT code, r²SCAN single point with density of states (16 atoms, 243 k-points, 1,445-point k-mesh for the density of states, spin-polarised): 57 s on 16 vCPUs (AMD EPYC)."]}}